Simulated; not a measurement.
{"formula": "Cs3Tm3NpS8", "space_group": "R-3m", "property": "magnetic ground state among collinear orders", "method": {"name": "r²SCAN+rVV10", "program": "Our DFT code, and our DFT code for spin–orbit coupling", "known_error": "On compounds of Ce, Yb and the actinides in our tests, it told rightly whether a magnet has a net moment or is an antiferromagnet in 29 of 41, and gave moments to 30 of 43 that have no magnetic order."}, "notes": ["The moments are spins alone, and a site's is that within a sphere whose radius is about 0.4 of its atom's shortest bond.", "The values with spin–orbit coupling rest on a further run, with no atom moved and the spins started along c. All the others leave it out. A small change in an actinide's spin doesn't show that the coupling matters little.", "Tm is calculated as trivalent, with its 4f electrons held in the core, so their moment and levels are left out. Its PAW file is pslibrary's, regenerated with an added f projector that was set by agreement with VASP.", "Tm's empty 4f level may really lie below the conduction band, and narrow the gap.", "A partly filled 5f shell has several states in r²SCAN, and a calculation can end in one that is up to 0.1 eV per atom above the lowest, with another gap and another ranking of the magnetic orders.", "The moments on neptunium are the spins alone, without the orbital moment, which opposes the spin and is usually as large or larger. The real moments on neptunium, and their order, may be quite different, or they may vanish.", "r²SCAN puts the filled 5f levels of neptunium too high and the empty ones too low, so the real gap may be much wider than r²SCAN's.", "With spin–orbit coupling a gap in r²SCAN+rVV10 is usually too narrow, so it needn't be nearer the real one than the gap without."], "caution": "Some of these results are doubtful; see the notes after them.", "values": {"magnetic_order_without_4f_moments": "antiferromagnetic", "kind_of_order_is_decided_in_this_method": false, "net_moment_without_4f_moments_μB_per_formula_unit": 0.0, "site_moments_without_4f_moments_μB": {"Np": [2.94, -2.94]}, "with_spin_orbit": {"sizes_of_spin_moments_without_4f_moments_μB": {"Np": 2.77}}, "without_it_on_the_same_k_points": {"sizes_of_spin_moments_without_4f_moments_μB": {"Np": 2.93}}, "list_of_orders": [{"order": "the ground state's order (spins opposed in half of the Np–Np pairs at 7.92 Å and none at 9.26 Å)", "energy_meV_per_magnetic_atom": -0.9}, {"order": "parallel spins", "energy_meV_per_magnetic_atom": 0}, {"order": "spins opposed in none of the Np–Np pairs at 7.92 Å and all at 9.26 Å", "energy_meV_per_magnetic_atom": 0.0}, {"order": "spins opposed in all of the Np–Np pairs at 7.92 Å and none at 9.26 Å", "energy_meV_per_magnetic_atom": 234}]}, "structure": {"cell": {"a": 7.935, "c": 24.365}, "sites": [["Cs", "9d", 0.5, 0, 0.5], ["Tm", "9e", 0.5, 0, 0], ["Np", "3a", 0, 0, 0], ["S", "6c", 0, 0, 0.274], ["S", "18h", 0.1665, 0.8335, 0.0595]], "relaxed_in": "r²SCAN+rVV10", "starting_structure": "a calculated one from the Alexandria database"}, "ground_state": {"method": "r²SCAN+rVV10", "program": "Our DFT code, and our DFT code for spin–orbit coupling", "energy_above_hull_meV_per_atom": 2}, "notes_on_the_results": {"notes": ["By their coarse meshes of k-points, the list's energies can be several meV off.", "The magnetic order is undecided, since the states that were compared may fill their orbitals differently. The values are for the one that ends lowest. Spins are opposed in 2/3 of the Np–Np pairs at 7.94 Å and in 1/3 at 9.32 Å. The spins form alternating (101) layers, 6.6 Å apart. With its spins parallel, the net moment is 3.00 μB per formula unit, which counts the spin outside the spheres too.", "This is the lowest state found from 11 collinear starts. The list's distances and energies, per Np, are from rougher runs with fewer k-points, on one structure close to the final one. With the full k-points, this state lies 31 meV per Np below parallel spins. The list leaves out further states, from +234 up.", "This order ends lower than in the list, after a relaxation that strains the crystal by up to 1.4%.", "Parallel spins weren't found with it split alike, so the difference between the two isn't a coupling of spins alone.", "The spins lie far apart for so large a coupling. So the final difference probably comes from a distortion or a state that only one of the orders reached.", "The earlier builds can't add it with PAW files that hold 4f electrons in the core. The runs started from the ground state's moments, but not from its filling of the f orbitals, and may have ended in another. The two runs' gaps are 1.41 eV with the coupling and 1.58 eV without it, and the gap that is given adds that change to the ground state's own. The run with the coupling was started afresh, and also from the state without it. The starts ended within 0.1 meV per atom of each other, and the first is given."]}}